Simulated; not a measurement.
{"formula": "YSb", "space_group": "Fm-3m", "property": "relaxed structure and ground state", "method": {"name": "r²SCAN+D4", "program": "dft", "in_general": "The crystal is relaxed with density functional theory in a plane-wave PAW code, using r²SCAN+D4, with spin. That is r²SCAN, a meta-GGA functional, with the D4 correction for dispersion forces. DFT starts from a learned potential's guess (PET-MAD or PET-OMat) where that lies near the starting structure, and from the starting structure too where the guess goes far. A few collinear magnetic orders are tried wherever a moment survives, and the relaxation keeps the starting symmetry unless such an order lowers it. All this is at 0 K, for perfectly ordered crystals, without zero-point energy, spin–orbit coupling or a Hubbard U. D4 adds an attraction between pairs of atoms, whose strength goes by their elements, their numbers of neighbours and their estimated charges, and a term for triples. For many elements the pairs' strength can change abruptly with the number of neighbours, which put steps of up to 40 meV per atom in the energies of their measured crystals as we scaled the cells. Such steps turned up with Be, Na, Mg, K, Ca, Cr, Mn, Fe, Co, Ni, Rb, Sr, Tc, Ru, Pd, In, Sn, Cs, Ba, Eu, Re, Os, Tl and Pb, though seldom with some of them. Smaller ones, of up to about 7 meV per atom, also turned up with some of the other elements, most often Mo and W."}, "values": {"volume_Å3_per_atom": 29.63, "density_g_per_cm3": 5.9, "formation_energy_eV_per_atom": -1.404, "band_gap_eV": 0.0, "magnetic_order": "none"}, "structure": {"cell": {"a": 6.189}, "sites": [["Y", "4a", 0, 0, 0], ["Sb", "4b", 0.5, 0.5, 0.5]], "relaxed_in": "r²SCAN+D4", "starting_structure": "a measured one from the Crystallography Open Database", "before_relaxation": {"space_group": "Fm-3m", "cell": {"a": 6.164}, "sites": [["Y", "4a", 0, 0, 0], ["Sb", "4b", 0.5, 0.5, 0.5]]}}, "measured": ["Measured at an unlisted temperature: a = 6.164 Å (Schmidt and McMasters, Journal of the Less-Common Metals 21, 415, 1970; COD 1539216). The relaxed volume is 1.2% larger."], "notes_on_the_results": {"notes": ["Relaxed YSb: space group Fm-3m, 2 atoms in the primitive cell, 29.63 Å³ per atom, 5.90 g/cm³", "Neighbours: Y has 6 Sb at 3.09 Å [octahedron]. Sb has 6 Y at 3.09 Å [octahedron].", "Formation energy: −1.404 eV per atom, from hcp Y (space group P6_3/mmc, ferromagnetic in r²SCAN+D4, unlike the real metal; the moments lower it by about 40 meV per atom) and rhombohedral Sb (space group R-3m).", "Magnetism: no moments. No lower state came from starting with parallel spins.", "Band gap (r²SCAN+D4): none, so it is a metal. Its electrons could fill whole bands, but these overlap the next by at least 0.88 eV. The density of states at the Fermi level, averaged over about 0.1 eV, is 0.11 per eV per atom."]}, "run_times": {"this_calculation": ["r²SCAN+D4 single point, 4 runs (2 atoms): from 2 s (1,024 k-points, light settings) to 5 s (6×6×6 k-mesh, spin-polarised) on 4 vCPUs, summing to 15 s.", "r²SCAN+D4 relaxation, 2 runs (2 atoms): 5 s (15×15×15 k-mesh, 2 steps) and 6 s (12×12×12 k-mesh, 4 steps) on 4 vCPUs (AMD EPYC).", "r²SCAN+D4 single point with band energies (2 atoms, 9×9×9 k-mesh, bands at 132 k-points): 3 s on 4 vCPUs (Intel Xeon).", "Together these used 1.9 vCPU-minutes."]}}